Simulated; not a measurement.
{"formula": "RaNiF4", "space_group": "Cmc2_1", "property": "refractive index and optical absorption", "method": {"name": "r²SCAN+U by independent particles, moved to HSE06's gap, without excitons, local fields, phonons or spin–orbit coupling", "program": "dft", "known_error": "We have no test on magnets, and in our tests on 54 other crystals with direct gaps over 1.2 eV, it missed the refractive index measured below the gap by 3% on average."}, "notes": ["In a magnet one shift for all transitions is crude, and those within an ion's own shell, which colour many such crystals, are missing.", "Spin–orbit coupling, which is left out, narrows the band gap by an estimated 0.05 eV, and may move the onsets by as much.", "The onsets share the error of HSE06's gap. In our tests on 44 magnetic insulators of 3d metals, HSE06 missed the measured gap, mostly an edge of absorption, by 0.7 eV on average, and was usually too wide.", "The remaining notes are on the crystal's structure and ground state.", "Nearly all the compounds of Ra from which the hull is built are copies of like elements' compounds, so a missing competing phase is likelier than usual.", "In our tests on five chlorides and bromides, the gap in r²SCAN with a U was up to 1.5 eV too narrow. We have tested no fluoride, whose gap may be several eV too narrow.", "r²SCAN+U can choose the wrong magnetic order, or give one to a crystal that really has none."], "caution": "The crystal's structure or ground state is in some doubt; see the notes after the results.", "structure": {"cell": {"a": 4.239, "b": 14.395, "c": 5.881}, "sites": [["Ra", "4a", 0, 0.1381, 0], ["Ni", "4a", 0, 0.4077, 0.012], ["F", "4a", 0, 0.0827, 0.5117], ["F", "4a", 0, 0.3077, 0.2362], ["F", "4a", 0, 0.3179, 0.7648], ["F", "4a", 0, 0.491, 0.2838]], "relaxed_in": "r²SCAN+U (U = 2.4 eV on Ni)", "starting_structure": "a guess, made by putting other elements into another crystal's structure, with its cell estimated from like compounds, by learned potentials and a fit to DFT's volumes"}, "values": {"refractive_index_at_long_wavelengths": 1.58, "electronic_permittivity": 2.51, "refractive_index_at_589_nm": 1.59, "refractive_index_at_589_nm_by_polarisation": {"along a": 1.6, "along b": 1.58, "along c": 1.6}, "birefringence_at_long_wavelengths": 0.016, "birefringence_at_589_nm": 0.018, "abbe_number": 77, "onset_of_direct_absorption_at_1_per_μm_eV": 6.28, "onset_above_band_gap_eV": 0.17, "onset_of_direct_absorption_at_10_per_μm_eV": 6.85, "direct_absorption_at_589_nm_per_μm": 0, "efficiency_of_an_ideal_solar_cell_0.5_μm_thick_by_direct_absorption_percent": 0.0}, "ground_state": {"method": "r²SCAN+U", "program": "dft", "energy_above_hull_meV_per_atom": 4, "magnetic_order": "antiferromagnetic"}, "notes_on_the_results": {"notes": ["Every transition is moved up by 1.16 eV, which makes the least direct gap 6.12 eV, as in HSE06. That is also its band gap, to within 0.02 eV.", "The transition across r²SCAN+U's least direct gap is forbidden or nearly so: its Kane energy 2|p|²/m is under 0.01 eV. The first transition at that point whose mean Kane energy is 1 eV or more lies 2.31 eV higher.", "Some polarisation reaches 1 per μm at 6.17 eV, and at 6.32 eV all of them do, a spread of 0.15 eV. By axis, it is first reached at 6.30 eV along a, 6.32 eV along b and 6.17 eV along c.", "Up to 13 eV, the mean ε₂, smoothed by 0.1 eV, has peaks of 1.3 at 7.0 eV, 1.3 at 9.6 eV and 2.3 at 12.3 eV.", "The remaining notes are on the crystal's structure and ground state.", "The crystal's relaxation moved far from the starting structure."]}, "run_times": {"this_property": ["HSE06 single point with band energies (24 atoms, 12 k-points, bands at 3 k-points, spin-polarised): 68 s on 32 vCPUs (Intel Xeon).", "r²SCAN+U single point with independent-particle optics, 2 runs (24 atoms, 120 k-points, spin-polarised): 98 s (1 k-point for the optics, 87 empty bands) and 62 min (116 empty bands, k·p interpolation between the k-points) on 16 vCPUs (Intel Xeon).", "Together these used 18 vCPU-hours."]}}